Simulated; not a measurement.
{"formula": "K2AuH5", "space_group": "I4mm", "property": "band gap", "method": {"name": "HSE06, without phonons or spin–orbit coupling, but for the values that name the coupling", "program": "dft", "known_error": "In our tests on 150 semiconductors to which it gave 1 to 4 eV, HSE06 missed the measured gap by 0.3 eV on average, and was up to about 1 eV too narrow in ionic ones."}, "notes": ["The change that spin–orbit coupling makes to the gap is from HSE06 made self-consistent with it.", "Coordinates of k are in the reciprocal axes of the conventional cell."], "structure": {"cell": {"a": 5.677, "c": 8.546}, "sites": [["K", "4b", 0, 0.5, 0], ["Au", "2a", 0, 0, 0.241], ["H", "2a", 0, 0, 0.0174], ["H", "8c", 0.2029, 0.2029, 0.2583]], "relaxed_in": "r²SCAN", "starting_structure": "a calculated one from the Alexandria database"}, "values": {"band_gap_eV": 2.51, "gap_type": "indirect", "valence_top_at": "Γ", "conduction_bottom_at": "zone-boundary point k = (0.5, 0.5, 0)", "least_direct_gap_eV": 2.6, "least_direct_gap_at": "zone-boundary point k = (0.5, 0.5, 0)", "band_gap_with_spin_orbit_eV": 2.51, "least_direct_gap_with_spin_orbit_eV": 2.61}, "ground_state": {"method": "r²SCAN", "program": "dft", "energy_above_hull_meV_per_atom": 9, "band_gap_eV": 1.9, "band_gap_with_spin_orbit_eV": 1.89, "magnetic_order": "none"}, "run_times": {"this_property": ["HSE06 single point with band energies, 2 runs (8 atoms): 10 s (3×3×3 k-mesh, bands at 2 k-points) and 23 s (75 k-points, bands at 4 k-points) on 16 vCPUs (Intel Xeon).", "HSE06+SOC single point with band energies (8 atoms, 3×3×3 k-mesh, bands at 2 k-points): 30 s on 16 vCPUs (Intel Xeon).", "Together these used 17 vCPU-minutes."]}}